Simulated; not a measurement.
{"formula": "KHC4O4F2", "space_group": "Pbcm", "property": "lattice thermal conductivity", "of": {"temperature_K": 300}, "method": {"name": "harmonic phonons by finite displacements in r²SCAN+rVV10", "program": "Our DFT code for the forces and phonopy 4.13 for the interpolation, with our own scripts for the force constants and sums", "known_error": "In our tests of r²SCAN, 11 of 136 crystals with a measured structure had an imaginary mode, and in 7 crystals whose lowest mode was at 20i to 73i cm⁻¹, VASP's lay within 9 cm⁻¹ of it."}, "notes": ["Wavevectors q are in the reciprocal axes of the conventional cell.", "The remaining notes are on the crystal's structure and ground state.", "The gap in r²SCAN+rVV10 is typically 20 to 30% too narrow, by our tests."], "caution": "Some of these results are doubtful; see the notes after them.", "values": {"conductivity_W_per_m_K": null}, "structure": {"cell": {"a": 4.547, "b": 8.014, "c": 15.363}, "sites": [["K", "4c", 0.21, 0.25, 0], ["H", "4d", 0.4446, 0.185, 0.25], ["C", "8e", 0.1492, 0.5023, 0.2063], ["C", "8e", 0.3375, 0.5943, 0.1428], ["O", "8e", 0.2785, 0.5788, 0.065], ["O", "8e", 0.4508, 0.1842, 0.1722], ["F", "8e", 0.0504, 0.5949, 0.6673]], "relaxed_in": "r²SCAN+rVV10", "starting_structure": "a measured one from the Crystallography Open Database"}, "ground_state": {"method": "r²SCAN+rVV10", "program": "our DFT code", "energy_above_hull_meV_per_atom": 270, "magnetic_order": "none"}, "notes_on_the_results": {"notes": ["No conductivity was calculated, since the Boltzmann equation needs every phonon to be real.", "There are imaginary modes at 7 of the 8 wavevectors that were calculated. The lowest calculated mode is 200i cm⁻¹ at q = (1/2, 0, 0). It has 55% of its kinetic energy on H, 19% on O and 17% on C. H moves furthest. So the crystal would distort at 0 K, unless zero-point motion prevents it. Heat can make such a structure stable, which harmonic phonons can't show."]}, "run_times": {"this_property": ["Our DFT code, r²SCAN+rVV10 single point, 168 runs: from 12 s (48 atoms, 48 k-points) to 1.8 min (96 atoms, 24 k-points) on 16 vCPUs, summing to 2.2 h.", "Our DFT code, r²SCAN DFPT permittivity and Born charges with their ground state (48 atoms, 16 k-points, further k-points of its own for the field's response): 38 s on 16 vCPUs (Intel Xeon).", "phonopy, phonon spectrum and thermal properties from given force constants (48 atoms): 30 s on 4 vCPUs (Intel Xeon).", "phonopy, phonon density of states from given force constants (48 atoms): 3 s on 4 vCPUs (Intel Xeon).", "Together these used 36 vCPU-hours."]}}